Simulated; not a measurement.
{"formula": "Fr3Fe2Br8", "space_group": "Cm", "property": "electric field gradients and quadrupole couplings", "method": {"name": "r²SCAN+U+rVV10 (U = 2.5 eV on Fe)", "program": "dft", "known_error": "In our tests on 74 crystals, none a known magnet or with a U, 83 quadrupole couplings lay typically 10% from the measured ones, but small ones can be far off, and in four salts with nearly degenerate d orbitals Fe's Mössbauer splittings were mostly 1.6 to 3 times too large."}, "notes": ["The gradients are for atoms at rest. Vzz is the tensor's principal value of largest size. A coupling is the size of eQVzz/h, for the isotope's tabulated quadrupole moment Q (Stone, IAEA, INDC(NDS)-0833, 2021). A site's number counts its element's sites in the structure's order.", "We haven't compared a gradient at Fr1, Fr2 and Fr3 with measurement, so the known error doesn't cover it.", "The gradients are those of the magnetic state, whose order, uneven filling of the orbitals or slight distortion can give a site a gradient or an asymmetry that the structure's symmetry forbids. Where it makes a site's atoms differ, the largest is given. An NQR line leaves out the hyperfine field of that order, which would split it.", "The values leave out spin–orbit coupling.", "The remaining notes are on the crystal's structure and ground state.", "Nearly all the compounds of Fr from which the hull is built are copies of like elements' compounds, so a missing competing phase is likelier than usual.", "In our tests on five chlorides and bromides, the gap in r²SCAN with a U was up to 1.5 eV too narrow.", "r²SCAN+U+rVV10 can choose the wrong magnetic order, or give one to a crystal that really has none.", "With a U, an order of the d orbitals can distort a crystal far more than it really does."], "caution": "The crystal's structure or ground state is in some doubt; see the notes after the results.", "values": {"sites": {"Fr1": {"Vzz_1e21_V_per_m2": -11.2, "asymmetry": 0.11}, "Fr2": {"Vzz_1e21_V_per_m2": -12.1, "asymmetry": 0.17}, "Fr3": {"Vzz_1e21_V_per_m2": 12.4, "asymmetry": 0.25}, "Fe1": {"Vzz_1e21_V_per_m2": -0.96, "asymmetry": 0.17}, "Fe2": {"Vzz_1e21_V_per_m2": 18.9, "asymmetry": 0.01}, "Br1": {"Vzz_1e21_V_per_m2": 21.4, "asymmetry": 0.1, "Vzz_axis": "towards a neighbouring Fe", "isotope": "79Br", "quadrupole_coupling_size_MHz": 159, "highest_NQR_line_MHz": 79.8}, "Br2": {"Vzz_1e21_V_per_m2": 21.9, "asymmetry": 0.05, "Vzz_axis": "towards a neighbouring Fe", "isotope": "79Br", "quadrupole_coupling_size_MHz": 163, "highest_NQR_line_MHz": 81.6}, "Br3": {"Vzz_1e21_V_per_m2": 16.0, "asymmetry": 0.11, "Vzz_axis": "towards a neighbouring Fe", "isotope": "79Br", "quadrupole_coupling_size_MHz": 119, "highest_NQR_line_MHz": 59.7}, "Br4": {"Vzz_1e21_V_per_m2": 14.1, "asymmetry": 0.05, "Vzz_axis": "towards a neighbouring Fe", "isotope": "79Br", "quadrupole_coupling_size_MHz": 105, "highest_NQR_line_MHz": 52.6}, "Br5": {"Vzz_1e21_V_per_m2": 13.9, "asymmetry": 0.19, "Vzz_axis": "towards a neighbouring Fe", "isotope": "79Br", "quadrupole_coupling_size_MHz": 104, "highest_NQR_line_MHz": 52.1}, "Br6": {"Vzz_1e21_V_per_m2": 21.5, "asymmetry": 0.15, "Vzz_axis": "towards a neighbouring Fe", "isotope": "79Br", "quadrupole_coupling_size_MHz": 161, "highest_NQR_line_MHz": 80.7}}}, "structure": {"cell": {"a": 13.268, "b": 7.6, "c": 10.796, "beta": 113.15}, "sites": [["Fr", "2a", 0, 0, 0], ["Fr", "2a", 0.1832, 0, 0.5991], ["Fr", "2a", 0.4104, 0, 0.2486], ["Fe", "2a", 0.6187, 0, 0.844], ["Fe", "2a", 0.7951, 0, 0.3945], ["Br", "2a", 0.4686, 0, 0.9088], ["Br", "2a", 0.5627, 0, 0.6096], ["Br", "2a", 0.8986, 0, 0.6389], ["Br", "2a", 0.9298, 0, 0.2909], ["Br", "4b", 0.1758, 0.2463, 0.3025], ["Br", "4b", 0.2267, 0.2476, 0.9303]], "relaxed_in": "r²SCAN+U+rVV10 (U = 2.5 eV on Fe)", "starting_structure": "a guess, made by putting other elements into another crystal's structure, with its cell estimated from like compounds, by learned potentials and a fit to DFT's volumes"}, "ground_state": {"method": "r²SCAN+U+rVV10", "program": "dft", "energy_above_hull_meV_per_atom": 41, "magnetic_order": "ferromagnetic", "kind_of_order_is_decided_in_this_method": false}, "notes_on_the_results": {"notes": ["By Löwdin's projections, Br1's p orbital along the axis of Vzz holds 1.73 electrons, and the two across it 1.91 each on average; Br2's p orbital along the axis of Vzz holds 1.72 electrons, and the two across it 1.91 each on average; Br6's p orbital along the axis of Vzz holds 1.73 electrons, and the two across it 1.91 each on average. These counts move charge from anions to cations, so they compare only between sites with like neighbours, and to about 0.03 electron. In our tests an imbalance of under 0.2 electron followed the gradient poorly.", "The remaining notes are on the crystal's structure and ground state.", "The crystal's relaxation began in space group R-3m with 13 atoms in the primitive cell, and didn't keep that symmetry.", "The magnetic order is undecided, since the lowest states are too close to rank with confidence.", "The electrons with a U may settle in several states, and this is the lowest that a search found in this cell."]}, "run_times": {"this_property": ["r²SCAN+U+rVV10 single point with electric field gradients (13 atoms, 90 k-points, spin-polarised): 84 s on 16 vCPUs (Intel Xeon).", "r²SCAN+U+rVV10 single point (13 atoms, 90 k-points, spin-polarised): 2.1 min on 16 vCPUs (Intel Xeon).", "Together these used 56 vCPU-minutes."]}}